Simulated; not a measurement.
{"formula": "Hf2TiN3", "space_group": "Immm", "property": "band gap", "method": {"name": "HSE06, without phonons or spin–orbit coupling", "program": "dft", "known_error": "In our tests HSE06 left no gap in two magnets that are measured to have one of about 1 eV or more."}, "notes": ["The calculation keeps the crystal's symmetry, so it could miss a gap that needs orbitals or charges to order, or atoms to pair."], "caution": "The crystal's structure or ground state is in some doubt; see the notes after the results.", "values": {"band_gap_eV": 0.0, "sizes_of_the_largest_moments_within_atomic_spheres_μB": {"Ti": 0.73}}, "structure": {"cell": {"a": 3.156, "b": 4.442, "c": 9.452}, "sites": [["Hf", "4i", 0, 0, 0.3369], ["Ti", "2a", 0, 0, 0], ["N", "2d", 0.5, 0, 0.5], ["N", "4j", 0.5, 0, 0.1668]], "relaxed_in": "r²SCAN", "starting_structure": "a calculated one from the Alexandria database"}, "ground_state": {"method": "r²SCAN", "program": "dft", "energy_above_hull_meV_per_atom": 36, "band_gap_eV": 0.0, "band_gap_with_spin_orbit_eV": 0.0, "magnetic_order": "antiferromagnetic"}, "notes_on_the_results": {"notes": ["The remaining notes are on the crystal's structure and ground state.", "Only some starts reach its moments, and DFT often gives such a metal moments that the real one lacks, so this one's may not be real."]}, "run_times": {"this_property": ["HSE06 single point with band energies, 2 runs (12 atoms, 5×5×5 k-mesh, bands at 12 k-points, spin-polarised): 6.1 to 13 min each on 16 vCPUs (AMD EPYC).", "PBEsol+U single point, 6 runs (12 atoms, 3×3×3 k-mesh, spin-polarised): 5 to 15 s each on 4 vCPUs, summing to 55 s.", "PBEsol+U search for the lowest filling of the orbitals (12 atoms, 3×3×3 k-mesh, spin-polarised, light settings): 42 s on 4 vCPUs (Intel Xeon).", "Together these used 5.1 vCPU-hours."]}}